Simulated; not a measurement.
{"formula": "MnAl2O4", "space_group": "Fd-3m", "property": "phonon spectrum", "method": {"name": "harmonic phonons by finite displacements in r²SCAN+U", "program": "The DFT code for the forces and phonopy 4.13 for the interpolation, with our own scripts for the force constants and sums", "known_error": "In our tests of r²SCAN on magnetic insulators, mostly with a U, the highest optical frequency at Γ, without any longitudinal shift, was typically 1% from the measured one and at worst 35% (17 crystals), and the entropy, which lacks the spins' part, up to 22% too low (4)."}, "notes": ["The force constants are from frozen waves at 6 distinct wavevectors, on a superlattice that is at least 16 Å across.", "The LO–TO splitting is from Born charges and ε∞ found by perturbation theory with PBEsol+U, on the crystal as relaxed in PBEsol+U, with a U of 3.9 eV on Mn, so the longitudinal modes and the highest frequency are less sure than the rest.", "The optical frequencies at Γ are without the shift of the longitudinal modes.", "The sums over the modes are given whether or not the crystal survives to each temperature, and leave out anharmonicity, thermal expansion and the spins' part.", "An instability between the calculated wavevectors could be missed, as could a weak one to a uniform strain.", "The Debye temperature is that of a Debye spectrum with the same mean frequency, and can lie far from the usual one, which rests on the sound waves.", "The dispersion's lines are in the reciprocal axes of the conventional cell, and run from Γ up to the wave that doubles the primitive cell. A point with * is interpolated, which is least sure for the lowest branches, and can make a real mode imaginary. At ζ = 0 the longitudinal modes have their shift for that direction.", "The remaining notes are on the crystal's structure and ground state.", "In our tests on oxides of divalent Mn or Ni, the gap in r²SCAN with a U was mostly too narrow, by up to 1.8 eV.", "r²SCAN+U can choose the wrong magnetic order, or give one to a crystal that really has none."], "structure": {"origin_choice": 2, "cell": {"a": 8.209}, "sites": [["Mn", "8a", 0.125, 0.125, 0.125], ["Al", "16d", 0.5, 0.5, 0.5], ["O", "32e", 0.2665, 0.2665, 0.2665]], "relaxed_in": "r²SCAN+U (U = 1.7 eV on Mn)", "starting_structure": "a calculated one from the Materials Project"}, "values": {"has_imaginary_modes": false, "highest_frequency_cm-1": 798, "optical_frequencies_at_gamma_cm-1": [201, 201, 201, 229, 229, 229, 259, 259, 259, 322, 322, 322, 383, 383, 406, 406, 430, 430, 430, 456, 456, 456, 501, 501, 501, 553, 553, 553, 580, 580, 635, 637, 637, 637, 647, 647, 647, 768, 780], "highest_longitudinal_frequency_at_gamma_cm-1": 795, "frequencies_at_zone_boundary_cm-1": {"L": [109, 109, 163, 163, 194, 230, 237, 237, 249, 306, 306, 329, 335, 335, 362, 380, 388, 388, 407, 413, 413, 462, 462, 470, 470, 486, 486, 549, 550, 550, 558, 558, 563, 624, 624, 632, 635, 635, 695, 768, 784, 792], "X": [152, 152, 155, 155, 213, 213, 237, 237, 299, 299, 324, 324, 357, 357, 365, 365, 380, 380, 408, 408, 410, 410, 471, 471, 479, 479, 524, 524, 528, 528, 605, 605, 616, 616, 627, 627, 633, 633, 699, 699, 779, 779]}, "dispersion_cm-1": {"(ζ, 0, 0)": {"ζ = 0": [0, 0, 0, 201, 201, 201, 229, 229, 236, 259, 259, 259, 322, 322, 322, 383, 383, 406, 406, 430, 430, 430, 456, 456, 501, 501, 501, 531, 553, 553, 580, 580, 590, 635, 637, 637, 647, 647, 647, 768, 780, 795], "ζ = 1/2": [97, 97, 156, 182, 182, 200, 239, 239, 251, 272, 287, 287, 318, 348, 348, 380, 385, 389, 424, 424, 434, 456, 456, 468, 473, 473, 510, 520, 565, 569, 574, 574, 589, 608, 624, 624, 646, 646, 684, 769, 770, 787], "ζ = 1": [152, 152, 155, 155, 213, 213, 237, 237, 299, 299, 324, 324, 357, 357, 365, 365, 380, 380, 408, 408, 410, 410, 471, 471, 479, 479, 524, 524, 528, 528, 605, 605, 616, 616, 627, 627, 633, 633, 699, 699, 779, 779]}, "(ζ, ζ, 0)": {"ζ = 0": [0, 0, 0, 201, 201, 201, 229, 229, 236, 259, 259, 259, 322, 322, 322, 383, 383, 406, 406, 430, 430, 430, 456, 456, 501, 501, 501, 531, 553, 553, 580, 580, 590, 635, 637, 637, 647, 647, 647, 768, 780, 795], "ζ = 1/2": [102, 139, 166, 171, 200, 210, 237, 260, 260, 271, 284, 315, 334, 350, 353, 379, 394, 404, 408, 411, 432, 453, 455, 466, 472, 478, 507, 526, 541, 555, 560, 575, 589, 617, 620, 631, 636, 646, 695, 770, 771, 785], "ζ = 1": [152, 152, 155, 155, 213, 213, 237, 237, 299, 299, 324, 324, 357, 357, 365, 365, 380, 380, 408, 408, 410, 410, 471, 471, 479, 479, 524, 524, 528, 528, 605, 605, 616, 616, 627, 627, 633, 633, 699, 699, 779, 779]}, "(ζ, ζ, ζ)": {"ζ = 0": [0, 0, 0, 201, 201, 201, 229, 229, 236, 259, 259, 259, 322, 322, 322, 383, 383, 406, 406, 430, 430, 430, 456, 456, 501, 501, 501, 531, 553, 553, 580, 580, 590, 635, 637, 637, 647, 647, 647, 768, 780, 795], "ζ = 1/4*": [70, 70, 150, 184, 184, 208, 235, 235, 253, 260, 280, 280, 331, 331, 341, 386, 386, 407, 407, 421, 447, 447, 458, 461, 461, 498, 498, 542, 549, 549, 571, 571, 585, 612, 627, 627, 644, 644, 684, 767, 781, 798], "ζ = 1/2": [109, 109, 163, 163, 194, 230, 237, 237, 249, 306, 306, 329, 335, 335, 362, 380, 388, 388, 407, 413, 413, 462, 462, 470, 470, 486, 486, 549, 550, 550, 558, 558, 563, 624, 624, 632, 635, 635, 695, 768, 784, 792]}}, "density_of_states": {"bin_width_cm-1": 40, "percent_of_modes": [0, 0, 2, 3, 6, 6, 6, 5, 6, 8, 8, 9, 5, 6, 7, 9, 3, 2, 1, 6]}, "mean_frequency_cm-1": 439, "mean_frequency_by_element_cm-1": {"Mn": 227, "Al": 415, "O": 503}, "debye_temperature_of_the_mean_frequency_K": 841, "widest_gap_cm-1": 0, "zero_point_energy_meV_per_atom": 81.6, "vibrational_free_energy_meV_per_atom": {"50 K": 82, "100 K": 81, "200 K": 76, "298 K": 66, "600 K": 0, "1000 K": -141}, "vibrational_entropy_J_per_K_mol_atoms": {"50 K": 0.3, "100 K": 2.0, "200 K": 7.5, "298 K": 13.4, "600 K": 27.6, "1000 K": 39.5}, "isochoric_heat_capacity_J_per_K_mol_atoms": {"50 K": 1.0, "100 K": 4.4, "200 K": 12.2, "298 K": 17.2, "600 K": 22.5, "1000 K": 24.0}, "isochoric_specific_heat_at_298_K_J_per_g_K": 0.696, "mean_on_site_force_constant_N_per_m": {"Mn": 212, "Al": 309, "O": 263}, "rms_displacement_along_one_axis_at_298_K_Å": {"Mn": 0.067, "Al": 0.06, "O": 0.066}, "rms_displacement_along_one_axis_at_0_K_Å": {"Mn": 0.04, "Al": 0.043, "O": 0.05}}, "measured": ["The measured standard entropy is 16.96 J/(K·mol of atoms), at 298.15 K, by relaxation calorimetry (Navarro et al., Journal of Materials Research and Technology, 2020).", "The measured highest Raman-active phonon that isn't an LO mode is 775 cm⁻¹, at room temperature, by Raman spectroscopy, on a single crystal (D’Ippolito et al., Journal of Raman Spectroscopy, 2015).", "A measured entropy includes any share of the spins and of the conduction electrons, and what expansion adds, which a value at a fixed volume leaves out.", "A measured frequency includes anharmonicity, which a harmonic one leaves out, and a mode that the measurement doesn't see can lie higher.", "Measured: heat capacity 30.2 cal/(mol K), or 18.1 J/(K·mol of atoms) (spinel, 298 K).", "Measured: heat capacity 124.63 J/(mol K) (298 K).", "Measured: standard entropy 14.83 J/(K·mol of atoms) (cubic, 298 K).", "Measured: standard entropy 103.8 J/(mol K) (cubic, 298 K)."], "ground_state": {"method": "r²SCAN+U", "program": "dft", "energy_above_hull_meV_per_atom": 0, "magnetic_order": "antiferromagnetic"}, "notes_on_the_results": {"notes": ["The zone's boundary is listed only where a wave doubles the cell. The softest mode there has 38% of its kinetic energy on Mn, 33% on O and 29% on Al, and moves the atoms mostly across the wavevector.", "The spectrum has no gap wider than 6 cm⁻¹.", "The forces are those of its calculated antiferromagnetic order at 0 K."]}, "run_times": {"this_property": ["r²SCAN+U single point, 5 runs (14 atoms, 4×4×4 k-mesh, spin-polarised): 15 to 27 s each on 4 vCPUs (AMD EPYC), summing to 1.8 min.", "r²SCAN+U single point, 24 runs (spin-polarised): from 15 s (28 atoms, 32 k-points) to 68 s (56 atoms, 16 k-points) on 16 vCPUs (AMD EPYC), summing to 14 min.", "PBEsol+U single point, 2 runs (14 atoms, spin-polarised): 8 s (4×4×4 k-mesh) and 10 s (7×7×7 k-mesh) on 4 vCPUs (AMD EPYC).", "PBEsol+U relaxation (14 atoms, 4×4×4 k-mesh, spin-polarised, 5 steps): 12 s on 4 vCPUs (AMD EPYC).", "PBEsol+U single point with band energies, 3 runs (14 atoms, 7×7×7 k-mesh, spin-polarised): from 12 s (bands at 9 k-points) to 14 s (bands at 32 k-points) on 4 vCPUs (AMD EPYC), summing to 39 s.", "PBEsol+U DFPT permittivity and Born charges with their ground state (14 atoms, 4×4×4 k-mesh, 4×4×4 k-mesh for the field's response in a reduced basis, 8×8×8 k-mesh for the sum of the electric susceptibility, spin-polarised): 2.0 min on 4 vCPUs (AMD EPYC).", "phonopy, phonon spectrum and thermal properties from given force constants (14 atoms): 8 s on 4 vCPUs (Intel Xeon).", "phonopy, phonon density of states from given force constants (14 atoms): 4 s on 4 vCPUs (Intel Xeon).", "phonopy, phonon dispersion from given force constants (14 atoms): 3 s on 4 vCPUs (Intel Xeon).", "Together these used 4.1 vCPU-hours."]}}